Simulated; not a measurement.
{"formula": "Ba2GeSb4S10", "space_group": "P4_2/mbc", "property": "point defect", "of": {"defect": "Ge vacancy"}, "method": {"name": "r²SCAN+rVV10 supercell at one k-point, searched from several starting structures in PBEsol, corrected for its size, and set against HSE06's band edges", "program": "VASP 6.6.1, with our DFT code for the band edges and the permittivity, and pydefect 0.10.1 for the correction"}, "notes": ["Charges from +2 to −4 were calculated, in a supercell of 68 atoms whose images lie 11.4 Å apart. There, at one mean-value k-point, away from Γ, VASP relaxed 29 defect structures with PBEsol, and then, with r²SCAN+rVV10, the best at each charge that the defect held. A relaxation stops, often at its first step in the second functional, once it is predicted to gain under 4 meV more in the first or 8 meV in the second, and that gain is counted. One that runs out of steps may have up to 50 meV left. The size correction (after Kumagai and Oba) uses a static permittivity of 18 to 26 by axis.", "At a charge of −2 or above, the vacancy's holes can bond the anions around it in many ways. So further starting structures brought those anions together, or moved one towards the empty site. The most promising new structures, if any, were also relaxed in r²SCAN+rVV10, and count where it finds them clearly lower. A still lower one isn't ruled out.", "The remaining notes are on the crystal's structure and ground state.", "The gap in r²SCAN+rVV10 is typically 20 to 30% too narrow, by our tests."], "caution": "Some of these results are doubtful; see the notes after them.", "values": {"host_band_gap_eV": 1.85, "stable_charges": null, "transition_levels": [{"charges": "-3/-4", "above_valence_band_eV": null, "below_conduction_band_eV": null}], "formation_energy_with_fermi_level_at_valence_band_top_eV": {"+2": 0.12, "0": 1.34, "-2": 2.97, "-3": null, "-4": 4.68}, "formation_energy_with_fermi_level_in_mid_gap_eV": 0.97, "growth_for_these_energies": {"favours_the_defect": "most", "chemical_potentials_from_elements_at_0_K_eV": {"Ge": -1.35}, "in_equilibrium_with": ["elemental S", "solid BaSb₂S₄ from the Materials Project"]}, "opposite_growth": {"chemical_potentials_from_elements_at_0_K_eV": {"Ge": -0.16}, "in_equilibrium_with": ["elemental Sb", "solid BaGe₂S₅ from the Materials Project"], "adds_to_formation_energy_eV": 1.19}}, "structure": {"cell": {"a": 11.393, "c": 13.569}, "sites": [["Ba", "8g", 0.2334, 0.7334, 0.25], ["Ge", "4b", 0, 0, 0.25], ["Sb", "8h", 0.039, 0.845, 0], ["Sb", "8h", 0.1309, 0.4126, 0], ["S", "8h", 0.2306, 0.7437, 0], ["S", "16i", 0.0192, 0.1531, 0.3492], ["S", "16i", 0.021, 0.3185, 0.1335]], "relaxed_in": "r²SCAN+rVV10", "starting_structure": "a measured one from the Crystallography Open Database"}, "ground_state": {"method": "r²SCAN+rVV10", "program": "our DFT code", "energy_above_hull_meV_per_atom": 0, "magnetic_order": "none"}, "notes_on_the_results": {"notes": ["Aligned by the mean electrostatic potential, HSE06's valence-band top lies 0.27 eV below r²SCAN+rVV10's, and its conduction-band bottom 0.18 eV above r²SCAN+rVV10's, whose gap is 1.41 eV with the supercell's settings. These values leave out spin–orbit coupling, which hardly changes the ground state's gap. Unless it is said below, a deep level stays put while those edges move, so its depth changes by that edge's shift.", "The level (−3/−4) isn't settled: at a charge of −3, the search for a trapped hole found only one that has at most a quarter of its orbital on any one atom, and whose depth this method can't give. Such a carrier can still be a small polaron that one atom shares with its neighbours. By r²SCAN or r²SCAN+rVV10, with the self-interaction taken out, most that we examined had over two thirds of their orbital on seven atoms. Whatever that state's energy, the charges −2 and −4 cross 0.85 eV above the valence-band top and 1.00 eV below the conduction-band bottom.", "At a charge of −4, its 4 nearest S (at first 2.21 Å away) move about 0.3 Å outwards. At a charge of −2, its 4 nearest S (at first 2.21 Å away) move by up to 0.4 Å outwards and 0.6 Å inwards, and two S have formed a bond of 2.07 Å. At a charge of 0, one S atom nearby moves 1.7 Å towards the site, and then has 2 S at 2.06 Å. At a charge of +2, one S atom nearby moves 2.1 Å, into the empty site, and then has 3 S at 2.05 Å.", "The following capture's numbers are only for information, and aren't settled, since the energy of one of its two charges isn't. At a charge of +2 the defect can capture an electron from the conduction-band bottom, which frees 1.03 eV. The atoms then move, by 6.9 amu^½ Å in mass-weighted distance, and give 0.89 eV to phonons, so the emission peaks at 0.14 eV. Of that relaxation, 0.10 eV is the correction for the cell's size, mostly for the ions' polarisation beyond it. The motion and its forces are only those within the cell. By the forces that set off that motion, the phonons' mean energy is 16 meV, and so the Huang–Rhys factor is 56. That makes the band 0.28 eV wide at half its height in the cold, and 0.51 eV at 300 K. The two states' parabolas cross 0.01 eV up, which is the classical barrier to capture without light. Any error in HSE06's gap passes into these energies. This capture is at the level (+2/+1), 0.83 eV above the valence-band top and 1.03 eV below the conduction-band bottom. That isn't among the levels above, since the state at a charge of +1 misses being stable by 0.22 eV where it comes nearest. In that state, with one unpaired electron and 34% of the atoms' spin on one S, one S atom nearby moves 1.9 Å, into the empty site, and then has 2 S at 2.01 Å.", "These further numbers aren't settled. A state at a charge of −3 isn't counted, since a carrier might trap itself more deeply. If it is counted, then by r²SCAN+rVV10's own states, at +2, +1, 0, −1, −2, −3 and −4, (−3/−4) lies 0.01 eV inside the valence band. At a charge of −3 the search for a trapped hole found one that is bound by 0.43 eV, but only 24% of it lies on its leading atom. The distortion that traps the hole costs 0.53 eV, so that its light would peak at 0.89 eV.", "Whether a charge more positive than −3 is stable isn't known, since that turns on an energy that this method can't give.", "These numbers aren't settled, and are only for information. The charges that came out stable are +2, 0, −2 and −4. With the Fermi level at the valence-band top, the formation energy came out at 0.95 eV at a charge of +1, 2.95 eV at −1 and 4.43 eV or less at −3. A bound isn't a run's energy, but that of the next charge with a weakly bound carrier added. Counted from the valence-band top, the runs put the level (+2/0) at 0.61 eV, the level (0/−2) at 0.82 eV and the level (−2/−4) at 0.85 eV.", "With the Fermi level less than 0.69 eV below the conduction-band bottom its energy is below zero, so it would form until it had pushed the Fermi level back.", "At a charge of +2 it has in effect become S on Ge's site beside a vacancy of S. No barrier to that change was calculated, so a plain vacancy may persist, with other levels. Only the nearest neighbours are listed, so longer bonds may be left out."], "on_the_method": {"known_error": "This sort of defect wasn't checked systematically, but donors' levels deeper than 0.1 eV were 0.4 eV from measured ones on average, and anion vacancies' 0.6 eV; formation energies were 0.5 eV off for Schottky and Frenkel pairs, nearly all in halides, and a like calculation of neutral oxygen vacancies was 0.8 eV off."}}, "run_times": {"this_property": ["Our DFT code, r²SCAN single point, 2 runs (68 atoms): 13 s (8 k-points) and 27 s (36 k-points) on 16 vCPUs (AMD EPYC).", "Our DFT code, r²SCAN single point with band energies, 3 runs (68 atoms): from 19 s (8 k-points, bands at 3 k-points) to 44 s (8 k-points, bands at 21 k-points) on 16 vCPUs (AMD EPYC), summing to 94 s.", "Our DFT code, HSE06 single point (68 atoms, 2 k-points): 6.5 min on 32 vCPUs (AMD EPYC).", "Our DFT code, r²SCAN DFPT Γ-point phonons, permittivity and Born charges with their ground state (68 atoms, 3×3×3 k-mesh, further k-points of its own for the field's response): 12 min on 16 vCPUs (AMD EPYC).", "pydefect, finite-size charge corrections, 37 runs: 2 to 6 s each on 4 vCPUs, summing to 1.8 min.", "Its runs, timed or not, include those on the perfect crystal, and any on an element, but not those behind its hull of competing phases."]}}